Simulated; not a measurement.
{"formula": "Lu2Os2Si2C", "space_group": "C2/m", "property": "relaxed structure and formation energy", "method": {"name": "r²SCAN", "program": "dft", "known_error": "On alloys and other crystals with few anions or none in our tests, it missed measured formation enthalpies by 0.05 eV per atom and volumes by 1.5% on average. Its competing phases and elements may have used any of our builds. Put on one zero, their energies agreed within 0.13 meV per atom in nine of ten, but about one magnetic run in fifty ended in another state."}, "notes": ["A learned potential took the relaxation's first steps, and DFT finished it. No distortion of lower symmetry was looked for, except any that an order of spins or orbitals brings, so the crystal may be unstable against one.", "The values with spin–orbit coupling rest on a further run, with no atom moved. All the others leave it out.", "The hull is built from a list of measured and predicted phases of these elements, in the same method. Most of those were relaxed by a learned potential and then loosely by DFT, which in a few left the potential's cell as it was.", "In our tests the cohesive energies of 22 transition metals missed by 0.4 eV per atom on average, and a compound carries its elements' errors in proportion.", "The states at the Fermi level are averaged over about 0.1 eV.", "Our list of phases has no other structure of this formula, so none was compared."], "values": {"formation_energy_eV_per_atom": -0.759, "energy_above_hull_meV_per_atom": 0, "cohesive_energy_eV_per_atom": 6.74, "band_gap_eV": 0.0, "states_at_fermi_level_per_eV_per_atom": 0.27, "unenhanced_sommerfeld_coefficient_mJ_per_K2_per_mol_of_atoms": 0.62, "density_g_per_cm3": 11.75, "volume_Å3_per_atom": 16.12, "magnetic_order": "none", "formation_energy_with_spin_orbit_eV_per_atom": -0.753, "band_gap_with_spin_orbit_eV": 0.0, "states_at_fermi_level_with_spin_orbit_per_eV_per_atom": 0.25, "dimensions_of_bonding": 3, "is_polar": false, "nearest_neighbours_Å": {"Os–C": 1.88, "Os–Si": 2.37, "Lu–C": 2.6}, "neighbours": {"Lu": "2 C at 2.60 Å (102° apart), 5 Si (2 at 2.97, 1 at 3.07 and 2 at 3.08 Å), 6 Os at 3.08 to 3.25 Å and 1 Lu at 3.28 Å [1 more Si at 3.69 Å]", "Os": "1 C at 1.88 Å, 3 Si (2 at 2.37 and 1 at 2.43 Å), 2 Os at 2.94 Å and 6 Lu at 3.08 to 3.25 Å", "Si": "3 Os (2 at 2.37 and 1 at 2.43 Å), 1 Si at 2.55 Å and 5 Lu (2 at 2.97, 1 at 3.07 and 2 at 3.08 Å) [1 more Lu at 3.69 Å]", "C": "2 Os at 1.88 Å (180° apart) and 4 Lu at 2.60 Å [COs₂Lu₄ octahedron, angles 78 to 102°]"}, "lowest_mixture_of_other_formulas": [{"formula": "LuOs2Si2", "space_group": "I4/mmm", "share_of_atoms": 0.485, "formation_energy_eV_per_atom": -0.737, "structure_is_from": "the Materials Project"}, {"formula": "Lu3Os2Si3", "space_group": "Cmcm", "share_of_atoms": 0.245, "formation_energy_eV_per_atom": -0.859, "structure_is_by_analogy": true}, {"formula": "Lu5Os2C7", "space_group": "Cmmm", "share_of_atoms": 0.214, "formation_energy_eV_per_atom": -0.491, "structure_is_by_analogy": true}, {"formula": "Lu4C7", "space_group": "P2_1/c", "share_of_atoms": 0.056, "formation_energy_eV_per_atom": -0.452, "structure_is_from": "the Materials Project"}], "energy_above_that_mixture_meV_per_atom": -61}, "structure": {"cell": {"a": 10.657, "b": 4.024, "c": 6.676, "beta": 127.97}, "sites": [["Lu", "4i", 0.4365, 0, 0.17], ["Os", "4i", 0.2087, 0, 0.3078], ["Si", "4i", 0.1485, 0, 0.6045], ["C", "2a", 0, 0, 0]], "relaxed_in": "r²SCAN", "before_relaxation": {"source": "a calculated one, made by putting other elements into a structure from the Materials Project or the Crystallography Open Database and relaxing it with the learned potential PET-OMat", "space_group": "C2/m", "cell": {"a": 10.695, "b": 4.033, "c": 6.734, "beta": 127.98}, "sites": [["Lu", "4i", 0.4341, 0, 0.165], ["Os", "4i", 0.2091, 0, 0.307], ["Si", "4i", 0.1461, 0, 0.6014], ["C", "2a", 0, 0, 0]]}}, "notes_on_the_results": {"notes": ["The formation energy is relative to hcp Lu (ferromagnetic in r²SCAN, unlike the real metal; the moments lower that metal by about 25 meV per Lu atom), hcp Os, diamond Si and graphite.", "The relaxed crystal is itself among the listed phases, one from Alexandria.", "No lower state came from starting with parallel spins.", "Its electrons could fill whole bands, but these overlap the next by at least 1.12 eV."]}, "run_times": {"relaxation_and_ground_state": ["The learned potential PET-MAD, first guess at the structure, which DFT may not use (7 atoms): 17 s on 4 vCPUs (AMD EPYC).", "r²SCAN single point, 5 runs (7 atoms): from 11 s (288 k-points, light settings) to 31 s (768 k-points) on 4 vCPUs (Intel Xeon), summing to 1.7 min.", "r²SCAN relaxation (7 atoms, 360 k-points, 6 steps): 18 s on 16 vCPUs (Intel Xeon).", "r²SCAN single point with band energies (7 atoms, 400 k-points, bands at 514 k-points): 11 s on 16 vCPUs (Intel Xeon).", "r²SCAN single point with density of states (7 atoms, 196 k-points, 1,568-point k-mesh for the density of states): 10 s on 16 vCPUs (Intel Xeon).", "r²SCAN+SOC single point with density of states (7 atoms, 196 k-points, 1,568-point k-mesh for the density of states): 38 s on 16 vCPUs (Intel Xeon).", "Together these used 29 vCPU-minutes."]}}